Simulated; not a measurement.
{"formula": "V6NiRu5", "space_group": "Imm2", "property": "relaxed structure and formation energy", "method": {"name": "r²SCAN", "program": "dft", "known_error": "On magnetic metals in our tests, it missed measured formation enthalpies by 0.08 eV per atom and volumes by 2% on average. Its competing phases and elements may have used any of our builds. Put on one zero, their energies agreed within 0.13 meV per atom in nine of ten, but about one magnetic run in fifty ended in another state."}, "notes": ["A learned potential took the relaxation's first steps, and DFT finished it. No distortion of lower symmetry was looked for, except any that an order of spins or orbitals brings, so the crystal may be unstable against one.", "The hull is built from a list of measured and predicted phases of these elements, in the same method. Most of those were relaxed by a learned potential and then loosely by DFT, which in a few left the potential's cell as it was.", "In our tests the cohesive energies of 22 transition metals missed by 0.4 eV per atom on average, and a compound carries its elements' errors in proportion.", "The states at the Fermi level are averaged over about 0.1 eV.", "A label such as V1 counts that element's sites, in the structure's order.", "The formation energy is relative to bcc V, ferromagnetic fcc Ni and hcp Ru.", "Our list of phases has no other structure of this formula, so none was compared."], "caution": "Some of these results are doubtful; see the notes after them.", "structure": {"cell": {"a": 4.053, "b": 11.926, "c": 6.551}, "sites": [["V", "2a", 0, 0, 0], ["V", "2a", 0, 0, 0.4973], ["V", "4d", 0, 0.315, 0.5048], ["V", "4d", 0, 0.3588, 0.0035], ["Ni", "2b", 0, 0.5, 0.7134], ["Ru", "2b", 0, 0.5, 0.2902], ["Ru", "4d", 0, 0.1606, 0.238], ["Ru", "4d", 0, 0.1706, 0.7784]], "relaxed_in": "r²SCAN", "before_relaxation": {"source": "a calculated one from the Alexandria database", "space_group": "Immm", "cell": {"a": 4.285, "b": 5.812, "c": 12.983}, "sites": [["V", "4g", 0, 0.2348, 0], ["V", "8l", 0, 0.2571, 0.3375], ["Ni", "2b", 0, 0.5, 0.5], ["Ru", "2c", 0.5, 0.5, 0], ["Ru", "4i", 0, 0, 0.1751], ["Ru", "4j", 0.5, 0, 0.3344]]}}, "values": {"formation_energy_eV_per_atom": -0.274, "energy_above_hull_meV_per_atom": 51, "cohesive_energy_eV_per_atom": 5.62, "band_gap_eV": 0.0, "states_at_fermi_level_per_eV_per_atom": 0.75, "unenhanced_sommerfeld_coefficient_mJ_per_K2_per_mol_of_atoms": 1.77, "density_g_per_cm3": 9.12, "volume_Å3_per_atom": 13.19, "magnetic_order": "antiferromagnetic", "kind_of_order_is_decided_in_this_method": true, "net_moment_μB_per_formula_unit": 0.0, "dimensions_of_bonding": 3, "is_polar": true, "nearest_neighbours_Å": {"V–Ru": 2.45, "V–Ni": 2.46}, "neighbours": {"V1": "6 Ru (2 at 2.45, 2 at 2.47 and 2 at 2.50 Å), 2 Ni at 2.46 Å and 6 V (4 at 3.00, 1 at 3.26 and 1 at 3.29 Å)", "V2": "6 Ru (2 at 2.56, 2 at 2.74 and 2 at 2.79 Å), 6 V (4 at 2.64, 1 at 3.26 and 1 at 3.29 Å) and 2 Ni at 2.75 Å", "V3": "7 Ru at 2.49 to 2.62 Å, 1 Ni at 2.60 Å and 6 V at 2.90 to 3.33 Å", "V4": "7 Ru at 2.52 to 2.82 Å, 1 Ni at 2.54 Å and 7 V (4 at 2.64 to 2.90 and 3 at 3.31 to 3.37 Å)", "Ni": "8 V at 2.46 to 2.75 Å and 5 Ru (1 at 2.77 and 4 at 2.79 Å)", "Ru1": "8 V at 2.45 to 2.79 Å, 1 Ni at 2.77 Å and 4 Ru at 2.87 Å", "Ru2": "8 V at 2.47 to 2.82 Å, 2 Ni at 2.79 Å and 3 Ru (2 at 2.87 and 1 at 3.01 Å)", "Ru3": "8 V at 2.49 to 2.74 Å and 5 Ru (4 at 2.87 and 1 at 3.01 Å)"}, "lowest_mixture_of_other_formulas": [{"formula": "V5Ru3", "space_group": "Cmmm", "share_of_atoms": 0.556, "formation_energy_eV_per_atom": -0.367, "structure_is_from": "Alexandria"}, {"formula": "V3Ru5", "space_group": "Pbam", "share_of_atoms": 0.333, "formation_energy_eV_per_atom": -0.29, "structure_is_by_analogy": true}, {"formula": "VNi3", "space_group": "I4/mmm", "share_of_atoms": 0.111, "formation_energy_eV_per_atom": -0.223, "structure_is_from": "the Materials Project"}], "energy_above_that_mixture_meV_per_atom": 51}, "notes_on_the_results": {"notes": ["The crystal's relaxation began in space group Immm with 12 atoms in the primitive cell, and didn't keep that symmetry.", "Only some starts reach its moments, and DFT often gives such a metal moments that the real one lacks, so this one's may not be real."]}, "run_times": {"relaxation_and_ground_state": ["The learned potential PET-OMat, first guess at the structure, which DFT may not use (12 atoms): 11 s on 4 vCPUs (Intel Xeon).", "r²SCAN single point, 3 runs (12 atoms): from 7 s (64 k-points, spin-polarised) to 16 s (540 k-points) on 4 vCPUs (AMD EPYC), summing to 30 s.", "r²SCAN single point, 17 runs (spin-polarised): from 10 s (12 atoms, 320 k-points, light settings) to 2.1 min (24 atoms, 216 k-points, light settings) on 16 vCPUs, summing to 12 min.", "r²SCAN relaxation, 6 runs: from 26 s (24 atoms, 150 k-points, spin-polarised, 7 steps) to 4.1 min (24 atoms, 150 k-points, spin-polarised, 17 steps) on 16 vCPUs, summing to 10 min.", "r²SCAN single point, 2 runs (24 atoms, 216 k-points, spin-polarised, light settings): 1.9 to 2.2 min each on 16 vCPUs (Intel Xeon).", "r²SCAN single point, 24 runs: from 45 s (12 atoms, 300 k-points, light settings) to 11 min (24 atoms, 150 k-points, spin-polarised, light settings) on 4 vCPUs (Intel Xeon), summing to 89 min.", "r²SCAN relaxation, 7 runs (12 atoms, 240 k-points, spin-polarised): from 2.5 min to 5.5 min (both of those: 4 steps) on 4 vCPUs (Intel Xeon), summing to 28 min.", "r²SCAN single point with band energies (12 atoms, 540 k-points, bands at 372 k-points, spin-polarised): 7.0 min on 4 vCPUs (Intel Xeon).", "Together these used 15 vCPU-hours."]}}